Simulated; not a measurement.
{"step": "Co(CO)3(NO)* → Co(CO)2(NO)* + CO*", "covered_by": "CH3*, 6 in the cell, or 5.4 a nm²", "face": "CoSi₂(111)", "about": "Part of a network of reactions for the thermal atomic layer deposition of CoSi2 on itself. The slab was cut from the crystal at rev-vdW-DF2's lattice (a = 5.349 Å), and is 10.7 Å thick, with its lowest 50% of atoms held and Si outermost. In rev-vdW-DF2 it had the lowest surface energy of 18 endings of 9 low-index faces that aren't polar, each in its smallest cell, at chemical potentials midway between those of the film's equilibria with its two neighbouring solids. In rev-vdW-DF2's tests of this slab with Cl, CO and an adatom, a finer k-mesh than the energies' moved an energy of adsorption by up to 0.02 eV (1.6%), a wider cell (where the site was the same) by 0.01 eV (1.2%), and more held layers by 0.09 eV (7.5%), where the percentages are of those energies' mean size.", "method": "Plane-wave PAW DFT in our DFT code. rev-vdW-DF2 made the structures and vibrations, from starts that learned potentials proposed, and r²SCAN+rVV10, optB88-vdW and RPBE are single points on those structures. optB88-vdW is close kin to rev-vdW-DF2, so their agreement shows little. RPBE has no dispersion, so it binds large fragments too weakly, to the slab and to each other. A star marks what is adsorbed. Energies are electronic, with no zero-point energy unless they say so. PET-MAD ran with D3 dispersion. The slab is Co36Si72, with its lowest 54 atoms held, in a cell of 1.12 nm² by 30 Å, with a dipole correction. Its k-mesh is 2×2 shifted for structures and 3×3 shifted for energies, which are extrapolated from a Gaussian smearing of 0.2 eV. Each energy had a search for lower electronic states. rev-vdW-DF2's also tested for a magnet, and the other methods have spin only where it found one. In a bond or a structure the slab's atoms are marked (s) and the layer's (l), and z is from the slab's highest atom under the layer alone. Atoms count as bonded within 1.22 times the sum of their covalent radii plus 0.1 Å, and hollows of different stacking aren't told apart. Wavenumbers are with the slab held still, so by the reduced mass the stretch of a bond to one of its atoms is too low, by up to about half where that atom is much the lighter. The layer is held still too, so the stretch of a heavy atom's bond to one of its light atoms can be several times too low. The layer's copies are spectators, and whatever the equation names is added to them. Every structure has that same count, which stay whole on the slab but are arranged anew, and its energy is taken against the layer alone, as its own search arranged it, which needn't be the lowest way. What is added can squeeze the spectators into the rest of a small cell, which can cost more than on a wide face at this coverage. Only a metal atom that is added, bare or in a complex, may bond to spectators, and not if one of its ligands is their like. Any other bond to one counts as another species, and so as another step. Whether such a layer would form, or last at a process's temperature, isn't tested here. Each reactant and product is at its lowest found, in a cell of its own with the whole layer. But Co(CO)3(NO)* was sought by landing the free molecule, so a lower form may lie behind a barrier. A path may pass through such a form, and the values still count from the given one.", "the_layer_alone_in_rev-vdW-DF2": {"copies_by_their_bonds": {"C to 1 Si": 6}, "it_rebuilds_the_face": "It moves atoms of the slab by up to about 0.9 Å."}, "search": "The learned potential PET-MAD began 18 scans and 40 guesses with the bonds half made, tried tops in 96 further arrangements of the spectators, and refined the lowest. DFT tried 2 of its lowest paths, and a lower one may exist. Moves between sites, of the spectators too, are taken to be faster than the step.", "known_errors": ["Against 15 barriers of small molecules on Ru, Rh, Ir and NiAl, derived from measurements (three are those of functionals that match molecular beams, one of them RPBE), the mean absolute error was 0.41 eV (46% of the mean size) in rev-vdW-DF2, 0.50 (55%) in r²SCAN+rVV10, 0.35 (39%) in optB88-vdW and 0.16 (18%) in RPBE. On average rev-vdW-DF2 put the 7 from the gas 0.56 eV (77%) too low, the 5 splittings on the surface 0.29 eV (31%) too low and the 3 recombinations 0.28 eV (22%) too high. In rev-vdW-DF2, 29 differences between them of over 0.2 eV (0.87 on average) were 58% off, and 86% had the right sign. So rev-vdW-DF2 missed our pass mark (0.2 eV and 25%, with differences under 50% off and 85% right in sign). RPBE met it. Trends between faces are barely tested. No measured case had a halogen, a precursor or a large ligand, or was on Mo or a silicide.", "In all 26 whole reactions that were checked against tabulated enthalpies (of metal halides, carbonyls and RuO₄), all four methods put the way from the gaseous precursor to the film too far uphill, by a mean 1.6 to 1.9 eV a molecule (47% to 57% of the mean size). Their spread doesn't show this error, and how it's shared among the steps is unknown.", "That check is of clean faces. Among spectators only two values were checked, water's binding among O on Ru and CO's barrier to burning among O on Rh (with 0.44 of a layer, against the measured 0.5), and the mean absolute error was 0.18 eV (20% of the mean size) in rev-vdW-DF2, 0.33 (37%) in r²SCAN+rVV10, 0.18 (21%) in optB88-vdW and 0.27 (30%) in RPBE. These are too few for a pass.", "A lower arrangement may exist. A fragment that is no step's reactant has seldom had such a start.", "Of 161 random states and tops on covered faces, a search twice as long from another seed found one lower by over 0.1 eV for 29 (18%), by 1.12 eV at most, and only a higher one for 25. It found one for 1 of the 2 that had none.", "In 14 random cases with no spin in the narrower cells, VASP's r²SCAN+rVV10 gave the saddles' heights over their two ends within 0.008 eV of this program's on average (1.0% of their mean size), and 0.04 eV at worst."], "outcome": "The top is a saddle that was converged on DFT's forces, with a negative curvature along its mode. DFT relaxations from its two sides gave the structures before and after it. Those could stop at 0.05 eV/Å, so either may be a shelf and no true minimum.", "top_above_the_reactants_eV": {"covered": {"rev-vdW-DF2": 0.75, "r²SCAN+rVV10": 0.84, "RPBE": 0.87}, "clean": {"rev-vdW-DF2": 0.59, "r²SCAN+rVV10": 0.56, "optB88-vdW": 0.63, "RPBE": 0.92}}, "top_above_the_free_molecule_eV": {"covered": {"rev-vdW-DF2": -0.26, "r²SCAN+rVV10": -0.3, "optB88-vdW": -0.52, "RPBE": 1.55, "range": "2.07 eV, 315% of their mean size (0.26 eV without RPBE)", "signs": "differ, but only by RPBE's"}, "clean": {"rev-vdW-DF2": 0.2, "r²SCAN+rVV10": 0.09, "optB88-vdW": 0.11, "RPBE": 1.13}}, "rise_of_the_top_from_the_clean_face_eV": {"rev-vdW-DF2": -0.46, "r²SCAN+rVV10": -0.4, "optB88-vdW": -0.63, "RPBE": 0.42, "range": "1.05 eV, 220% of their mean size (0.23 eV without RPBE)", "signs": "differ, but only by RPBE's"}, "rates": {"about": "By transition-state theory, at kT/h over the highest in free energy of the top and the two sides, with no tunnelling, diffusion or count of equivalent paths. Where two fragments meet, a constant is per site, and is to be multiplied by both coverages. The adsorbate's atoms vibrate harmonically on a rigid slab, with imaginary modes and those under 50 cm⁻¹ raised to that, which understates the entropy of what is loosely bound. They leave out the layer's own vibrations and the entropy of its arrangements. The products apart have no energy here, so no rise to them is counted.", "°C": [200, 300, 400], "forward": {"rev-vdW-DF2_zero_point_change_to_the_top_eV": 0.0, "rev-vdW-DF2_prefactor_over_the_top_at_300_°C_per_s": "1.3e+12", "log10_rate_constant_per_s": {"rev-vdW-DF2": [4.2, 5.6, 6.5], "r²SCAN+rVV10": [3.2, 4.8, 5.9], "optB88-vdW": [5.6, 6.7, 7.5], "RPBE": [2.9, 4.5, 5.6], "range": [2.7, 2.2, 1.9], "range_without_RPBE": [2.4, 1.9, 1.6]}}, "from_the_gas": {"about": "Of an ideal gas that is trapped at every collision, and then either leaves or takes this step, on 15 sites a nm². It assumes a free way to where the path begins, which may be a ready hole in the layer, so the real chance may be orders of magnitude lower.", "collisions_per_site_and_s_at_10_Pa": [6100.0, 5600.0, 5100.0], "log10_chance_per_collision_if_the_way_in_is_free": {"rev-vdW-DF2": [-4.1, -4.5, -4.7], "r²SCAN+rVV10": [-3.6, -4.1, -4.4], "optB88-vdW": [-1.3, -2.2, -2.8], "RPBE": [-23.3, -20.4, -18.3], "range": [22.0, 18.2, 15.5], "range_without_RPBE": [2.8, 2.3, 1.9]}}}, "in_rev-vdW-DF2": {"apart": {"Co(CO)3(NO)*": "Co to 1 Co and 2 Si; C to 1 Si (×2); N to 1 Si"}, "along_the_path": {"before": {"eV_against_the_top_on_the_structures_mesh": -0.8, "parting_Co1–C2_Å": 1.87, "bonded": "Co to 1 Co and 1 Si; C to 1 Si; N to 1 Co and 1 Si; O to 1 Si"}, "top": {"eV_against_the_top_on_the_structures_mesh": 0.0, "parting_Co1–C2_Å": 1.96, "bonded": "Co to 1 Co and 1 Si; C to 1 Co and 1 Si; N to 1 Co and 1 Si; O to 1 Si"}, "after": {"eV_against_the_top_on_the_structures_mesh": -0.76, "parting_Co1–C2_Å": 3.23, "bonded": "Co to 1 Co and 1 Si; C to 1 Co; N to 1 Co and 1 Si; O to 1 Si"}}, "at_the_top": {"bonds_to_the_slab_Å": {"Co1–Si(s)": [2.47], "Co1–Co(s)": [2.66], "C2–Si(s)": [2.02], "C2–Co(s)": [2.32], "N8–Co(s)": [1.8], "N8–Si(s)": [2.2], "O9–Si(s)": [1.75]}, "own_bonds_Å": {"Co1–C2": 1.96, "C2–O3": 1.19, "Co1–C4": 1.77, "C4–O5": 1.15, "Co1–C6": 1.8, "C6–O7": 1.15, "Co1–N8": 1.77, "N8–O9": 1.38}, "bader_charge_e": -1.69, "bader_charges_e": {"Co1": 0.64, "C2": 0.39, "O3": -1.09, "C4": 0.99, "O5": -1.1, "C6": 0.91, "O7": -1.11, "N8": -0.46, "O9": -0.87}, "work_function_eV": {"the_layer_alone": 4.23, "with_it": 4.76}, "wavenumbers_cm-1": "69i 36 64 79 113 123 128 134 167 198 231 306 354 368 372 395 412 471 502 513 524 538 715 961 1692 1975 2031", "to_the_nearest_spectators_Å": ["C6–H(l) 2.49", "C4–H(l) 2.49", "O9–H(l) 2.64"], "structure_Å": "Co1 0.00 0.00 2.27; C2 -1.06 -1.54 1.69; O3 -1.59 -2.29 2.45; C4 0.68 -0.80 3.70; O5 1.11 -1.29 4.64; C6 -1.13 0.93 3.33; O7 -1.66 1.44 4.22; N8 1.55 0.27 1.46; O9 2.79 -0.31 1.63; Co(s) 0.87 0.71 -0.14; Si(s) -1.18 -0.27 0.12; Co(s) -1.11 -2.49 -0.42; Si(s) 2.94 -0.41 -0.11; H(l) -3.16 1.84 2.21; H(l) 1.40 -2.73 2.31; H(l) 3.81 -2.69 2.18"}}, "notes": ["Co(CO)3(NO)* is bound differently on the clean face (no bond to the slab), so the two faces' values are of unlike states.", "On the clean face, the saddle's mode hardly changes the reacting Co–C distance, so it's mainly another motion, such as a turn, a slide or an approach to the slab.", "The two faces' tops are bound in unlike ways, so their difference includes a change of path.", "In RPBE the reactant lies above the free molecule at this structure, so barriers and rates from that state mean little there."], "doubts": ["The barrier to getting through the layer from the gas has no estimate here, and may be what limits this step."], "notes_on_the_results": {"doubts": ["Co(CO)3(NO)*, with the layer, moves an atom of the slab by about 0.95 Å, so it doesn't simply lie on the face as that was cut.", "The top, with the layer, moves an atom of the slab by about 0.82 Å, so it doesn't simply lie on the face as that was cut."]}, "run_times": ["a search for a fragment's layers with the learned potential PET-MAD (168 atoms): 4,833 s on 16 vCPUs (AMD EPYC).", "anneals by molecular dynamics, and relaxations with a learned potential, and not DFT (132 atoms): 98 s on one shared H100.", "relaxations with a learned potential, and not DFT (132 atoms): 2 s on one shared H100.", "rev-vdW-DF2 relaxation of a slab in our DFT code, 5 runs (132 atoms): 60 to 528 s each on 16 vCPUs (AMD EPYC, Intel Xeon).", "rev-vdW-DF2 single point on a slab in our DFT code, with a search for lower electronic states, 4 runs (132 to 141 atoms): 64 to 1,141 s each on 16 vCPUs (AMD EPYC, Intel Xeon).", "a search for a fragment's poses with the learned potential PET-MAD (117 atoms): 1,436 s on 16 vCPUs (AMD EPYC).", "a search for a step's saddles with the learned potential PET-MAD, 2 runs (117 to 141 atoms): 4,466 to 5,056 s each on 16 vCPUs (AMD EPYC).", "a search for a fragment's poses among spectators with the learned potential PET-MAD (141 atoms): 1,527 s on 16 vCPUs (AMD EPYC).", "rev-vdW-DF2 search for a saddle and its ends in our DFT code, with the learned potential PET-MAD choosing the steps (141 atoms): 1,734 s on 16 vCPUs (AMD EPYC).", "r²SCAN+rVV10 single point on a slab in our DFT code, with a search for lower electronic states, 2 runs (132 to 141 atoms): 186 to 203 s each on 16 vCPUs (AMD EPYC).", "optB88-vdW single point on a slab in our DFT code, with a search for lower electronic states, 2 runs (132 to 141 atoms): 91 to 184 s each on 16 vCPUs (Intel Xeon).", "RPBE single point on a slab in our DFT code, with a search for lower electronic states, 2 runs (132 to 141 atoms): 62 to 96 s each on 16 vCPUs (AMD EPYC, Intel Xeon).", "rev-vdW-DF2 force constants of an adsorbate by finite differences in our DFT code, 2 runs (141 atoms): 1,013 to 1,294 s each on 16 vCPUs (Intel Xeon)."]}